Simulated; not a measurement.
{"formula": "KVS3", "space_group": "P2_1/m", "property": "orbital make-up of the electronic states", "method": {"name": "r²SCAN+rVV10, with Löwdin's projections of the states", "program": "our DFT code", "known_error": "In our tests on 61 crystals, our DFT code and VASP agreed within 0.05 eV on a centre and 1 point on a share nine times in ten, but another choice of orbitals often changes a share by 10 to 60% of itself, and typically moves a centre by 0.1 eV, or by 0.3 for an early metal's d and 0.7 for a metal's p."}, "notes": ["Our DFT code projects the states on free atoms' orbitals, made orthogonal by Löwdin's method, and our own script averages over energy, so counts and shares are approximate.", "A shell's centre is the mean energy of the middle 80% of its filled states, over all its element's atoms, and its marks are the means around their 10% and 90% points. Its count includes its share of the bonds, so a formally empty shell has one too.", "Energies are from the Fermi level, and states are counted down to −17 eV. A shell may have gaps between its marks, so its centre is a mean and needn't be a level. Weight in a distant band can pull a mark far out, and the centre too.", "Densities of states are of both spins, and are converged to about 5%, except beside narrow peaks and in dips. Those at the Fermi level are averaged over about 0.1 eV, so beside a steep edge they take in its tail.", "The empty d shell of K isn't projected on, though those of Ca, Sr and Ba are. So the other atoms' figures take in part of that weight, and can read up to about a fifth higher than they would beside one of those three.", "The rest of the states lies in shells that aren't named, such as most elements' outer s, or in no orbital, as between the atoms. Most metals' empty p shells aren't projected on, so their neighbours' counts and shares take in part of that weight."], "caution": "The crystal's structure or ground state is in some doubt; see the notes after the results.", "values": {"filled_shells": {"K 3p": {"electrons_per_atom": 6.0, "centre_eV": -13.29, "lower_mark_eV": -13.5, "upper_mark_eV": -12.8}, "V 3d": {"electrons_per_atom": 3.7, "centre_eV": -3.04, "lower_mark_eV": null, "upper_mark_eV": -1.6}, "S 3p": {"electrons_per_atom": 4.6, "centre_eV": -2.57, "lower_mark_eV": -4.3, "upper_mark_eV": -0.8}}, "states_at_the_fermi_level_per_eV_per_atom": 0.06, "mean_states_per_eV_per_atom_in_ranges_from_the_fermi_level": {"−1.5 to 0 eV": 0.5, "−0.3 to 0 eV": 0.14, "0 to 0.3 eV": 0.14, "0 to 1.5 eV": 0.38}, "shares_at_the_fermi_level_percent": {"S 3p": 58, "V 3d": 39, "the rest": 4}, "states_at_the_fermi_level_per_eV_per_atom_of_its_element": {"V 3d": 0.12, "S 3p": 0.057}}, "structure": {"cell": {"a": 6.19, "b": 6.184, "c": 6.651, "beta": 109.68}, "sites": [["K", "2e", 0.2063, 0.25, 0.3167], ["V", "2e", 0.5731, 0.25, 0.9484], ["S", "2e", 0.8462, 0.25, 0.8349], ["S", "4f", 0.3319, 0.509, 0.7614]], "relaxed_in": "r²SCAN+rVV10", "starting_structure": "a calculated one from the Alexandria database"}, "ground_state": {"method": "r²SCAN+rVV10", "program": "our DFT code", "energy_above_hull_meV_per_atom": 66, "magnetic_order": "none"}, "notes_on_the_results": {"notes": ["Part of V 3d lies far down, among the s bands, which pull its lower mark down to −6.5 eV, so that isn't given as a value.", "Within 1.5 eV of the Fermi level the density of states, per eV and atom and averaged over about 0.1 eV, is highest (1.32) at the upper end of that range. Within 1.5 eV of the Fermi level it is lowest (0.056) at +0.05 eV.", "The remaining notes are on the crystal's structure and ground state.", "The ground state's bands, in r²SCAN+rVV10, touch or overlap only slightly, and that functional can close a real gap."]}, "run_times": {"this_property": ["Our DFT code, r²SCAN+rVV10 single point with density of states (10 atoms, 6×6×6 k-mesh, 11×11×11 k-mesh for the density of states): 70 s on 16 vCPUs (Intel Xeon)."]}}